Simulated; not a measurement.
{"series": "Ir(C2H4)2(acac)* + O* → Ir(CH3C(O)CC(CH3)O)(C2H4)2* + OH* (acac is acetylacetonate, C5H7O2), on the clean faces of conductors", "what_changes": "the face", "about": "These values are gathered from the members' own records, and the series may have further members that aren't given here. A pair of members is compared in the methods that have both. The methods disagree on it if two put it in opposite orders, each by more than any stated margin, and it's otherwise too close to tell if one is within that margin. Signs are counted likewise. A percentage is null where the mean size is within the margin. Agreement between methods doesn't show that they're right.", "quantities": [{"quantity": "the reaction's energy, in eV", "methods_and_checks": ["Plane-wave PAW DFT. rev-vdW-DF2 made the structures and vibrations, from starts that learned potentials proposed, and r²SCAN+rVV10, optB88-vdW and RPBE are single points on those structures. optB88-vdW is close kin to rev-vdW-DF2, so their agreement shows little, and RPBE has no dispersion, so it binds large fragments too weakly. A star marks what is adsorbed. Each fragment is alone in its cell on a clean face, where a film that grows is crowded and rough. Energies are electronic, with no zero-point energy unless they say so. Against 9 binding energies of H, O and small molecules on Ru, Rh and Ir, derived from measurements, the mean absolute error was 0.33 eV (29% of the mean size) in rev-vdW-DF2, 0.49 (43%) in r²SCAN+rVV10, 0.33 (29%) in optB88-vdW and 0.29 (25%) in RPBE. In rev-vdW-DF2, all of them were too strong. RPBE's error is mostly that of NH₃ and two alkanes, which it binds too weakly or not at all. In rev-vdW-DF2, 7 differences between them of over 0.2 eV (0.61 on average) were 25% off, and 100% had the right sign. So rev-vdW-DF2 missed our pass mark (0.2 eV and 25%, with differences under 50% off and 85% right in sign). Trends between faces are barely tested. No measured case had a halogen, a precursor or a large ligand, or was on Mo or a compound. In all 26 whole reactions that were checked against tabulated enthalpies (of metal halides, carbonyls and RuO₄), all four methods put the way from the gaseous precursor to the film too far uphill, by a mean 1.6 to 1.9 eV a molecule (47% to 57% of the mean size). Their spread doesn't show this error, and how it's shared among the steps is unknown."], "members": [{"member": "Ir(111)", "rev-vdW-DF2": -0.35, "r²SCAN+rVV10": -0.4, "optB88-vdW": -0.27, "RPBE": -0.47}, {"member": "Ir(211)", "rev-vdW-DF2": -1.37, "r²SCAN+rVV10": -1.44, "optB88-vdW": -1.23, "RPBE": -1.14}], "agreement": {"margin": 0.05, "all methods but RPBE": {"on_each_member's_sign": {"agree": 2, "disagree": 0}, "on_each_pair's_order": {"agree": 1, "disagree": 0}}, "all methods": {"on_each_member's_sign": {"agree": 2, "disagree": 0}, "on_each_pair's_order": {"agree": 1, "disagree": 0}}, "r²SCAN+rVV10 against rev-vdW-DF2": {"on_each_member's_sign": {"agree": 2, "disagree": 0}, "on_each_pair's_order": {"agree": 1, "disagree": 0}, "mean_difference": -0.06, "mean_absolute_difference_as_percent_of_the_mean_size": 7.0, "mean_absolute_difference_in_changes_between_members_as_percent_of_their_mean_size": 2.0}, "optB88-vdW against rev-vdW-DF2": {"on_each_member's_sign": {"agree": 2, "disagree": 0}, "on_each_pair's_order": {"agree": 1, "disagree": 0}, "mean_difference": 0.11, "mean_absolute_difference_as_percent_of_the_mean_size": 12.8, "mean_absolute_difference_in_changes_between_members_as_percent_of_their_mean_size": 5.9}, "RPBE against rev-vdW-DF2": {"on_each_member's_sign": {"agree": 2, "disagree": 0}, "on_each_pair's_order": {"agree": 1, "disagree": 0}, "mean_difference": 0.055, "mean_absolute_difference_as_percent_of_the_mean_size": 20.3, "mean_absolute_difference_in_changes_between_members_as_percent_of_their_mean_size": 34.3}}}, {"quantity": "the barrier, as the rise from the reactants to the highest of them, the top and the products, in eV", "methods_and_checks": ["Plane-wave PAW DFT. rev-vdW-DF2 made the structures and vibrations, from starts that learned potentials proposed, and r²SCAN+rVV10, optB88-vdW and RPBE are single points on those structures. optB88-vdW is close kin to rev-vdW-DF2, so their agreement shows little, and RPBE has no dispersion, so it binds large fragments too weakly. A star marks what is adsorbed. Each fragment is alone in its cell on a clean face, where a film that grows is crowded and rough. Energies are electronic, with no zero-point energy unless they say so. Against 15 barriers of small molecules on Ru, Rh, Ir and NiAl, derived from measurements (three are those of functionals that match molecular beams, one of them RPBE), the mean absolute error was 0.41 eV (46% of the mean size) in rev-vdW-DF2, 0.50 (55%) in r²SCAN+rVV10, 0.35 (39%) in optB88-vdW and 0.16 (18%) in RPBE. On average rev-vdW-DF2 put the 7 from the gas 0.56 eV (77%) too low, the 5 splittings on the surface 0.29 eV (31%) too low and the 3 recombinations 0.28 eV (22%) too high. In rev-vdW-DF2, 29 differences between them of over 0.2 eV (0.87 on average) were 58% off, and 86% had the right sign. So rev-vdW-DF2 missed our pass mark (0.2 eV and 25%, with differences under 50% off and 85% right in sign). RPBE met it. Trends between faces are barely tested. No measured case had a halogen, a precursor or a large ligand, or was on Mo or a silicide. In all 26 whole reactions that were checked against tabulated enthalpies (of metal halides, carbonyls and RuO₄), all four methods put the way from the gaseous precursor to the film too far uphill, by a mean 1.6 to 1.9 eV a molecule (47% to 57% of the mean size). Their spread doesn't show this error, and how it's shared among the steps is unknown."], "members": [{"member": "Ir(111)", "rev-vdW-DF2": 1.45, "r²SCAN+rVV10": 1.55, "optB88-vdW": 1.49, "RPBE": 1.53}, {"member": "Ir(211)", "rev-vdW-DF2": 1.64, "r²SCAN+rVV10": 1.8, "optB88-vdW": 1.59, "RPBE": 1.42}], "agreement": {"margin": 0.05, "all methods but RPBE": {"on_each_member's_sign": {"agree": 2, "disagree": 0}, "on_each_pair's_order": {"agree": 1, "disagree": 0}}, "all methods": {"on_each_member's_sign": {"agree": 2, "disagree": 0}, "on_each_pair's_order": {"agree": 0, "disagree": 1}}, "r²SCAN+rVV10 against rev-vdW-DF2": {"on_each_member's_sign": {"agree": 2, "disagree": 0}, "on_each_pair's_order": {"agree": 1, "disagree": 0}, "mean_difference": 0.13, "mean_absolute_difference_as_percent_of_the_mean_size": 8.4, "mean_absolute_difference_in_changes_between_members_as_percent_of_their_mean_size": 31.6}, "optB88-vdW against rev-vdW-DF2": {"on_each_member's_sign": {"agree": 2, "disagree": 0}, "on_each_pair's_order": {"agree": 1, "disagree": 0}, "mean_difference": -0.005, "mean_absolute_difference_as_percent_of_the_mean_size": 2.9, "mean_absolute_difference_in_changes_between_members_as_percent_of_their_mean_size": 47.4}, "RPBE against rev-vdW-DF2": {"on_each_member's_sign": {"agree": 2, "disagree": 0}, "on_each_pair's_order": {"agree": 0, "disagree": 1}, "mean_difference": -0.07, "mean_absolute_difference_as_percent_of_the_mean_size": 9.7, "mean_absolute_difference_in_changes_between_members_as_percent_of_their_mean_size": 157.9}}}]}